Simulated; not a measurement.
{"formula": "BaZn2", "space_group": "C2/m", "property": "plasma frequency and Fermi velocity", "method": {"name": "r²SCAN", "program": "The DFT code and BoltzTraP2 26.3.1", "known_error": "In our tests on 28 metals, its plasma frequencies missed the measured ones by 13% in the median and were mostly too high, most of all in the magnets Fe and FeSn, at 1.7 and 2.6 times the measured."}, "notes": ["BoltzTraP2 interpolated the bands from 947 irreducible k-points. The sums over the Fermi surface are at 300 K, without spin–orbit coupling. The plasma frequency is Drude's, unscreened. All electrons are taken to have one mean free path λ, which isn't calculated. Correlations that make electrons heavier are left out."], "values": {"plasma_frequency_eV": 2.63, "rms_fermi_velocity_1e5_m_per_s": 4.16, "resistivity_times_mean_free_path_1e-16_ohm_m2": 32.9, "lowest_plasma_frequency_eV": 2.09, "highest_plasma_frequency_eV": 3.26, "resistivity_times_mean_free_path_along_best_axis_1e-16_ohm_m2": 24.4, "resistivity_times_mean_free_path_along_worst_axis_1e-16_ohm_m2": 48.1}, "structure": {"cell": {"a": 12.304, "b": 4.489, "c": 7.689, "beta": 127.08}, "sites": [["Ba", "4i", 0.0599, 0, 0.3063], ["Zn", "4i", 0.2969, 0, 0.8887], ["Zn", "4i", 0.3104, 0, 0.2313]], "relaxed_in": "r²SCAN", "starting_structure": "a calculated one from the Alexandria database"}, "ground_state": {"method": "r²SCAN", "program": "dft", "energy_above_hull_meV_per_atom": 13, "magnetic_order": "none"}, "notes_on_the_results": {"notes": ["The plasma frequency is 3.26 eV along b, 2.41 at 13° from the normal to the bc plane and 2.09 at 13° from c, with a root mean square of 2.63. On their own k-mesh, these sums have 0.43 states per eV and atom at the Fermi level.", "The resistivity times λ is 24.4 × 10⁻¹⁶ Ω m² along b, 34.0 at 6° from a and 48.1 at 6° from the normal to the ab plane, with a harmonic mean of 32.9."]}, "run_times": {"this_property": ["r²SCAN single point with band energies, 5 runs (6 atoms, 288 k-points): from 11 s (bands at 128 k-points) to 32 s (bands at 320 k-points) on 16 vCPUs, summing to 1.9 min.", "BoltzTraP2, band interpolation and Boltzmann transport, 3 runs (6 atoms, 4 bands): from 4 s (328 irreducible k-points) to 6 s (947 irreducible k-points) on 4 vCPUs (AMD EPYC), summing to 15 s.", "Together these used 31 vCPU-minutes."]}}